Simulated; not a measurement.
{"formula": "MnRhIrPt", "space_group": "Pmmm", "property": "orbital make-up of the electronic states", "method": {"name": "r²SCAN, with Löwdin's projections of the states", "program": "our DFT code", "known_error": "In our tests on 61 crystals, our DFT code and VASP agreed within 0.05 eV on a centre and 1 point on a share nine times in ten, but another choice of orbitals often changes a share by 10 to 60% of itself, and typically moves a centre by 0.1 eV, or by 0.3 for an early metal's d and 0.7 for a metal's p."}, "notes": ["Our DFT code projects the states on free atoms' orbitals, made orthogonal by Löwdin's method, and our own script averages over energy, so counts and shares are approximate.", "A shell's centre is the mean energy of the middle 80% of its filled states, over all its element's atoms, and its marks are the means around their 10% and 90% points. Its count includes its share of the bonds, so a formally empty shell has one too.", "Energies are from the Fermi level, and states are counted down to −12 eV. A shell may have gaps between its marks, so its centre is a mean and needn't be a level. Weight in a distant band can pull a mark far out, and the centre too.", "Densities of states are of both spins, and are converged to about 5%, except beside narrow peaks and in dips. Those at the Fermi level are averaged over about 0.1 eV, so beside a steep edge they take in its tail.", "The rest of the states lies in shells that aren't named, such as most elements' outer s, or in no orbital, as between the atoms. Most metals' empty p shells aren't projected on, so their neighbours' counts and shares take in part of that weight.", "These states are calculated without spin–orbit coupling, which would split Ir 5d and Pt 5d.", "The remaining notes are on the crystal's structure and ground state.", "r²SCAN can give a metal moments that are too large, or that the real one lacks, and can choose the wrong order."], "structure": {"cell": {"a": 3.826, "b": 3.826, "c": 3.873}, "sites": [["Mn", "1a", 0, 0, 0], ["Rh", "1d", 0.5, 0, 0.5], ["Ir", "1f", 0.5, 0.5, 0], ["Pt", "1g", 0, 0.5, 0.5]], "relaxed_in": "r²SCAN", "starting_structure": "a calculated one from the Alexandria database"}, "values": {"filled_shells": {"Mn 3d": {"electrons_per_atom": 5.5, "centre_eV": -2.86, "lower_mark_eV": -5.3, "upper_mark_eV": -0.8}, "Rh 4d": {"electrons_per_atom": 8.3, "centre_eV": -2.81, "lower_mark_eV": -5.6, "upper_mark_eV": -0.6}, "Ir 5d": {"electrons_per_atom": 8.0, "centre_eV": -3.08, "lower_mark_eV": -5.8, "upper_mark_eV": -0.6}, "Pt 5d": {"electrons_per_atom": 8.9, "centre_eV": -4.0, "lower_mark_eV": -6.0, "upper_mark_eV": -1.2}}, "states_at_the_fermi_level_per_eV_per_atom": 0.67, "mean_states_per_eV_per_atom_in_ranges_from_the_fermi_level": {"−1.5 to 0 eV": 1.23, "−0.3 to 0 eV": 0.83, "0 to 0.3 eV": 0.7, "0 to 1.5 eV": 0.64}, "shares_at_the_fermi_level_percent": {"Ir 5d": 32, "Rh 4d": 28, "Pt 5d": 15, "Mn 3d": 12, "the rest": 14}, "states_at_the_fermi_level_per_eV_per_atom_of_its_element": {"Mn 3d": 0.32, "Rh 4d": 0.73, "Ir 5d": 0.85, "Pt 5d": 0.4}}, "ground_state": {"method": "r²SCAN", "program": "our DFT code", "energy_above_hull_meV_per_atom": 78, "magnetic_order": "antiferromagnetic"}, "notes_on_the_results": {"notes": ["Within 1.5 eV of the Fermi level the density of states, per eV and atom and averaged over about 0.1 eV, is highest (1.58) at −1.40 eV. Within 1.5 eV of the Fermi level it is lowest (0.25) at the upper end of that range."]}, "run_times": {"this_property": ["Our DFT code, r²SCAN single point with density of states (8 atoms, 405 k-points, 2,601-point k-mesh for the density of states, spin-polarised): 47 s on 16 vCPUs (AMD EPYC)."]}}